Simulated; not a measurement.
{"formula": "Li4HgAs2", "space_group": "R-3m", "property": "effective masses", "method": {"name": "r²SCAN without spin–orbit coupling or phonons, as the bare bands' conductivity masses, averaged over each edge's carriers at 300 K", "program": "The DFT code and BoltzTraP2 26.3.1", "known_error": "In our tests against HSE06 with spin–orbit coupling, r²SCAN's mean masses were 8% off for the electrons of 12 semiconductors and 13% off for the holes of nine, which were mostly too light."}, "notes": ["A carrier's mass is the harmonic mean over directions.", "The distance to the next band is the least at one k-point, among the states within 0.1 eV of the edge.", "Spin–orbit coupling on its heavy atoms can change the masses markedly.", "Spin–orbit coupling splits a degenerate valence top, and can make the holes' density-of-states mass lighter.", "Coordinates of k are in the reciprocal axes of the conventional cell.", "The remaining notes are on the crystal's structure and ground state.", "With spin–orbit coupling a gap in r²SCAN is usually too narrow, so it needn't be nearer the real one than the gap without."], "caution": "The crystal's structure or ground state is in some doubt; see the notes after the results.", "structure": {"cell": {"a": 4.492, "c": 25.048}, "sites": [["Li", "6c", 0, 0, 0.2062], ["Li", "6c", 0, 0, 0.4181], ["Hg", "3a", 0, 0, 0], ["As", "6c", 0, 0, 0.0993]], "relaxed_in": "r²SCAN", "starting_structure": "a calculated one, made by putting other elements into a structure from the Materials Project or the Crystallography Open Database and relaxing it with the learned potential PET-OMat"}, "values": {"electron_mass_mₑ": 0.48, "electron_masses_by_direction_mₑ": {"in the ab plane": 0.5, "along c": 0.46}, "electron_density_of_states_mass_mₑ": 1.6, "effective_density_of_conduction_states_at_300_K_per_cm3": 5e+19, "conduction_bottom_at": "near k = (0.47, 0, 0.89)", "distance_to_the_next_conduction_band_eV": 1.39, "hole_mass_mₑ": 0.67, "hole_masses_by_direction_mₑ": {"in the ab plane": 0.58, "along c": 1.0}, "hole_density_of_states_mass_mₑ": 1.4, "effective_density_of_valence_states_at_300_K_per_cm3": 4e+19, "valence_top_at": "zone-boundary point k = (0, 0, 1.5)", "distance_to_the_next_valence_band_eV": 0.0}, "ground_state": {"method": "r²SCAN", "program": "dft", "energy_above_hull_meV_per_atom": 1, "magnetic_order": "none"}, "notes_on_the_results": {"notes": ["Two bands meet at the valence top, to within 5 meV.", "The remaining notes are on the crystal's structure and ground state.", "Without spin–orbit coupling, a narrow gap in r²SCAN of a compound of Sb, Te, Hg or Tl can be too wide as well as too narrow."]}, "run_times": {"this_property": ["r²SCAN single point with band energies, 2 runs (7 atoms, 196 k-points): 5 s (bands at 50 k-points) and 9 s (bands at 1 k-point) on 4 vCPUs.", "r²SCAN single point with band energies, 5 runs (7 atoms, 196 k-points): from 9 s to 13 s (both of those: bands at 243 k-points) on 16 vCPUs (Intel Xeon), summing to 53 s.", "BoltzTraP2, band interpolation and Boltzmann transport (7 atoms, 3 bands, 748 irreducible k-points): 31 s on 4 vCPUs (AMD EPYC).", "Together these used 17 vCPU-minutes."]}}